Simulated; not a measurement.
{"formula": "Li5Pt2H9", "space_group": "I4/mcm", "property": "electric field gradients and quadrupole couplings", "method": {"name": "r²SCAN", "program": "dft", "known_error": "In our tests on 74 crystals, 83 quadrupole couplings of various elements lay typically 10% from the measured ones, and within 25% four times in five, though small ones can be far off."}, "notes": ["The gradients are for atoms at rest. Vzz is the tensor's principal value of largest size. A coupling is the size of eQVzz/h, for the isotope's tabulated quadrupole moment Q (Stone, IAEA, INDC(NDS)-0833, 2021). A site's number counts its element's sites in the structure's order.", "Spin–orbit coupling is left out, which can move the gradients at and beside Pt. In our tests it moved some heavy elements' by next to nothing, and Bi's in Bi₂Se₃ by over half.", "Our tests had no ²H."], "caution": "Some of these results are doubtful; see the notes after them.", "values": {"sites": {"Li1": {"Vzz_1e21_V_per_m2": 0.187, "asymmetry": 0.0, "Vzz_axis": "along c", "isotope": "7Li", "quadrupole_coupling_size_MHz": 0.181, "highest_NQR_line_MHz": 0.09}, "Li2": {"Vzz_1e21_V_per_m2": 0.061, "asymmetry": 0.9, "Vzz_axis": "at right angles to c", "isotope": "7Li", "quadrupole_coupling_size_MHz": 0.059, "highest_NQR_line_MHz": 0.033}, "Pt": {"Vzz_1e21_V_per_m2": null}, "H1": {"Vzz_1e21_V_per_m2": 0.75, "asymmetry": 0.14, "isotope": "2H", "quadrupole_coupling_size_MHz": 0.052, "highest_NQR_line_MHz": 0.041}, "H2": {"Vzz_1e21_V_per_m2": 1.23, "asymmetry": 0.08, "isotope": "2H", "quadrupole_coupling_size_MHz": 0.085, "highest_NQR_line_MHz": 0.065}}}, "structure": {"cell": {"a": 8.314, "c": 8.465}, "sites": [["Li", "4c", 0, 0, 0], ["Li", "16l", 0.149, 0.649, 0.1581], ["Pt", "8h", 0.3421, 0.8421, 0], ["H", "4d", 0, 0.5, 0], ["H", "32m", 0.0743, 0.2283, 0.1353]], "relaxed_in": "r²SCAN", "starting_structure": "a calculated one from the Materials Project"}, "ground_state": {"method": "r²SCAN", "program": "dft", "energy_above_hull_meV_per_atom": 4, "magnetic_order": "none"}, "notes_on_the_results": {"notes": ["In 10²¹ V/m², Vzz comes out as +12.6 (asymmetry 0.21) at Pt. That isn't given as a value, since it's what is left of large parts that cancel, on which our codes have disagreed.", "Where the asymmetry is near 1, Vzz's sign and axis say little.", "The remaining notes are on the crystal's structure and ground state.", "In r²SCAN, a gap as narrow as this crystal's is often half the real one, or less."]}, "run_times": {"this_property": ["r²SCAN single point with electric field gradients (32 atoms, 5×5×5 k-mesh): 9 s on 4 vCPUs (AMD EPYC)."]}}